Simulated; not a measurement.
{"formula": "Cu3FeS4", "space_group": "P-43m", "property": "plasma frequency and Fermi velocity", "method": {"name": "r²SCAN", "program": "The DFT code and BoltzTraP2 26.3.1", "known_error": "In our tests on 28 metals, its plasma frequencies missed the measured ones by 13% in the median and were mostly too high, most of all in the magnets Fe and FeSn, at 1.7 and 2.6 times the measured."}, "notes": ["BoltzTraP2 interpolated the bands from 60 irreducible k-points. The sums over the Fermi surface are at 300 K, without spin–orbit coupling. The plasma frequency is Drude's, unscreened. All electrons are taken to have one mean free path λ, which isn't calculated. Correlations that make electrons heavier are left out.", "These are the figures of the magnetic order that is given, and can change much with that order.", "The remaining notes are on the crystal's structure and ground state.", "Without a U, r²SCAN can turn an insulating sulfide or selenide with moments into a metal, as r²SCAN did GaV₄S₈ in our tests, though most such metals had no gap in HSE06 either.", "r²SCAN can give a metal moments that are too large, or that the real one lacks, and can choose the wrong order."], "caution": "The crystal's structure or ground state is in some doubt; see the notes after the results.", "structure": {"cell": {"a": 5.327}, "sites": [["Cu", "3c", 0, 0.5, 0.5], ["Fe", "1b", 0.5, 0.5, 0.5], ["S", "4e", 0.2588, 0.2588, 0.2588]], "relaxed_in": "r²SCAN", "starting_structure": "a calculated one from the Alexandria database"}, "values": {"plasma_frequency_eV": 1.56, "rms_fermi_velocity_1e5_m_per_s": 2.2, "resistivity_times_mean_free_path_1e-16_ohm_m2": 50.9, "spin_polarisation_of_current_percent": 100}, "ground_state": {"method": "r²SCAN", "program": "dft", "energy_above_hull_meV_per_atom": 49, "magnetic_order": "ferromagnetic"}, "notes_on_the_results": {"notes": ["The mean plasma frequency is 1.56 eV for the majority spin and 0.04 eV for the minority spin, which add in squares. In these sums the two spins have 0.36 and 0.00 states per eV and atom. With one relaxation time, the current's spin polarisation is 100%, in favour of the majority spin.", "The remaining notes are on the crystal's structure and ground state.", "Another structure of this formula, one from the Materials Project in space group I-42m, lies 44 meV per atom below the crystal.", "The Fe ions lie on a symmetry axis and, by a rough count from the net moment, may have their d level partly filled. Uniform strains that split it led to no clearly lower state, but no run started from a Jahn–Teller distortion that alternates from ion to ion. So r²SCAN could have missed a gap that needs such a distortion, or an order of the orbitals or charges."]}, "run_times": {"this_property": ["r²SCAN single point with band energies (8 atoms, 686 k-points, bands at 28 k-points, spin-polarised): 31 s on 4 vCPUs (AMD EPYC).", "r²SCAN single point with band energies, 2 runs (8 atoms, 686 k-points, spin-polarised): 13 s (bands at 60 k-points) and 31 s (bands at 320 k-points) on 16 vCPUs (AMD EPYC).", "BoltzTraP2, band interpolation and Boltzmann transport, 2 runs (8 atoms, 11 bands): 2 s (28 irreducible k-points) and 3 s (60 irreducible k-points) on 4 vCPUs (AMD EPYC).", "Together these used 14 vCPU-minutes."]}}